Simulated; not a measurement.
{"formula": "BaSnTeO6", "space_group": "P-31c", "property": "refractive index and optical absorption", "method": {"name": "r²SCAN by independent particles, moved to HSE06's gap, without excitons, local fields, phonons or spin–orbit coupling", "program": "dft", "known_error": "In our tests on 54 crystals with direct gaps over 1.2 eV, it missed the refractive index measured below the gap by 3% on average, while Abbe numbers were about a quarter too high, and absorption near the edge was often only half the measured."}, "notes": ["If p, d or f levels of Te form a band edge, spin–orbit coupling mixes them, which can brighten a weak or forbidden transition, though not one that parity forbids.", "The remaining notes are on the crystal's structure and ground state.", "The gap in r²SCAN is typically 20 to 30% too narrow, by our tests."], "structure": {"cell": {"a": 5.353, "c": 11.553}, "sites": [["Ba", "2b", 0, 0, 0], ["Sn", "2c", "1/3", "2/3", 0.25], ["Te", "2d", "2/3", "1/3", 0.25], ["O", "12i", 0.0185, 0.3924, 0.6536]], "relaxed_in": "r²SCAN", "starting_structure": "a calculated one from the Alexandria database"}, "values": {"refractive_index_at_long_wavelengths": 1.78, "electronic_permittivity": 3.18, "refractive_index_at_589_nm": 1.81, "refractive_index_at_589_nm_by_polarisation": {"across c": 1.82, "along c": 1.79}, "birefringence_at_long_wavelengths": 0.027, "birefringence_at_589_nm": 0.029, "abbe_number": 44, "onset_of_direct_absorption_at_1_per_μm_eV": 5.26, "onset_above_band_gap_eV": 0.64, "onset_of_direct_absorption_at_10_per_μm_eV": 5.6, "direct_absorption_at_589_nm_per_μm": 0, "efficiency_of_an_ideal_solar_cell_0.5_μm_thick_by_direct_absorption_percent": 0.0}, "ground_state": {"method": "r²SCAN", "program": "dft", "energy_above_hull_meV_per_atom": 0, "magnetic_order": "none"}, "notes_on_the_results": {"notes": ["Every transition is moved up by 1.06 eV, which makes the least direct gap 4.66 eV, as in HSE06. The band gap in HSE06 is 4.62 eV, and without phonons nothing is absorbed between the two.", "The transition across r²SCAN's least direct gap, at Γ, is weak: its Kane energy 2|p|²/m is 0.02 eV, as a mean over polarisations (0.03 across c and 0.00 along c). That is summed over the 2 transitions within about 0.03 eV of the lowest. The first transition at that point whose mean Kane energy is 1 eV or more lies 0.70 eV higher.", "Direct absorption that is under 1 per μm, but can still matter in a thick piece, begins at the least direct gap of 4.66 eV.", "The polarisations' onsets lie close together: their spread, from where one reaches 1 per μm to where all do, is 0.05 eV.", "Up to 12 eV, the mean ε₂, smoothed by 0.1 eV, has peaks of 2.0 at 6.7 eV, 2.7 at 8.7 eV and 5.7 at 10.5 eV.", "The onsets share the error of HSE06's gap. In our tests on crystals other than halides to which it gave 4 to 6 eV, HSE06 missed 14 measured band gaps by 0.4 eV on average, nearly always too narrow, and 28 edges of absorption by as much, either way."]}, "run_times": {"this_property": ["HSE06 single point with band energies (18 atoms, 32 k-points, bands at 1 k-point): 20 s on 16 vCPUs (AMD EPYC).", "r²SCAN single point with independent-particle optics (18 atoms, 75 k-points, 146 bands, k·p interpolation between the k-points): 43 s on 4 vCPUs (AMD EPYC).", "r²SCAN single point with independent-particle optics (18 atoms, 75 k-points, 1 k-point for the optics, 44 empty bands): 17 s on 4 vCPUs (AMD EPYC).", "Together these used 9.3 vCPU-minutes."]}}